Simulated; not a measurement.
{"formula": "Ti2O", "space_group": "P-3m1", "property": "dilute substitutional solute", "of": {"solute": "Ir"}, "method": {"name": "r²SCAN supercell, relaxed in a fixed cell and corrected for its strain", "program": "dft", "known_error": "In pure non-magnetic metals, plain r²SCAN missed 22 measured heats of solution by 0.13 eV on average and up to 0.5, 32 changes of volume by 0.6 Å³ and up to 3.8, with transition metals' the worst, and 18 bindings with a vacancy by 0.07 eV and up to 0.2, and all three heats at saturation were 0.3 to 0.7 eV too high; no compound was checked."}, "notes": ["One atom of Ir took the place of one of Ti or O in a supercell of 72 atoms that repeats every 9.6 Å, and the atoms were relaxed in the fixed cell. Each of two unlike sites was calculated.", "No site between the atoms was calculated. Each relaxation kept its starting symmetry, so a lower form with less would have been missed. Zero-point motion and the entropy of vibrations are left out.", "The remaining notes are on the crystal's structure and ground state.", "A real form can lie above another if it is made at high pressure or temperature. DFT can also misrank two forms, as r²SCAN puts rutile above anatase, and hcp Co above bcc."], "caution": "The crystal's structure or ground state is in some doubt; see the notes after the results.", "values": {"replaces": "Ti", "heat_of_solution_from_its_element_eV": 0.52, "chemical_potential_of_the_replaced_atom_for_that_heat_from_its_element_eV": -0.33, "heat_of_solution_at_saturation_eV": 2.24, "change_of_volume_Å3_per_solute_atom": 3.5}, "structure": {"cell": {"a": 2.952, "c": 4.813}, "sites": [["Ti", "2d", "1/3", "2/3", 0.2688], ["O", "1a", 0, 0, 0]], "relaxed_in": "r²SCAN", "starting_structure": "a calculated one from the Materials Project"}, "ground_state": {"method": "r²SCAN", "program": "dft", "energy_above_hull_meV_per_atom": 6, "magnetic_order": "none"}, "notes_on_the_results": {"notes": ["Its heat of solution on Ti is 0.52 eV, counted from fcc Ir (space group Fm-3m). That is for the growth of the host that favours the solute most, with a chemical potential, counted from the element at 0 K, of −0.33 eV for Ti, in equilibrium with solid TiO from the Materials Project. It would be 3.65 eV on O, in the growth that favours each. So those differences aren't site preferences. In a growth in which the host is poorest in Ti, the Ir prefers the site of Ti to that of O by 3.42 eV. In a growth in which the host is poorest in O, the Ir prefers the site of Ti to that of O by 2.98 eV. At saturation the heat on Ti is 2.24 eV, with chemical potentials, counted from the elements at 0 K, of −1.72 eV for Ir and −0.33 eV for Ti, in equilibrium with solid TiO from the Materials Project and solid Ti₄Ir₂O (structure by analogy). That heat depends on how stable solid Ti₄Ir₂O really is, for which only a predicted structure was used. The higher that is, the less dissolves.", "Relaxing moves the nearest atoms: 3 O by 0.18 Å outwards on average. By the cell's stress and the host's bulk modulus, each atom of Ir would swell the crystal by 3.5 Å³, or 29% of a mean atom's volume. The Ir has next to no moment.", "The remaining notes are on the crystal's structure and ground state.", "The crystal lies 6 meV per atom above another structure of this formula, one built by analogy with a form of Ti₆O₂N, in space group Pnnm."]}, "run_times": {"this_property": ["Choice of a supercell: 3 s on 16 vCPUs (AMD EPYC).", "r²SCAN single point, 3 runs (3 atoms, 4,608 k-points): 8 to 10 s each on 4 vCPUs (AMD EPYC), summing to 28 s.", "r²SCAN single point, 4 runs (72 atoms): from 35 s (3×3×3 k-mesh, spin-polarised) to 3.2 min (192 k-points) on 16 vCPUs (AMD EPYC), summing to 6.3 min.", "r²SCAN relaxation in a fixed cell, 4 runs (72 atoms, 3×3×3 k-mesh): from 34 s (6 steps) to 2.0 min (10 steps) on 16 vCPUs (AMD EPYC), summing to 4.5 min.", "Together these used 2.9 vCPU-hours.", "Its runs, timed or not, include those on the perfect crystal, but not any shared ones behind its elements' energies and its competing phases."]}}